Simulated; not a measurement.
{"formula": "LuPu2O4", "space_group": "Fd-3m", "property": "optical response and colour of a metal", "method": {"name": "r²SCAN+U (U = 1 eV on Pu)", "program": "dft", "known_error": "In our tests on 21 metals, its reflectance near 633 nm missed the measured one by 4 percentage points in the median, but by 19 to 28 in copper, TiN and AuAl₂, and in an earlier test by 38 in VN."}, "notes": ["The spectrum is that of independent particles, without local fields or spin–orbit coupling. The free electrons' damping isn't calculated, but taken as 0.1 eV. The transitions between bands are smeared by 0.1 eV, and their lifetimes, which would smooth peaks and dips, are left out.", "A reflectance is a flat surface's at normal incidence, and the colour is that of its mirror reflection in daylight. They and ε are means over polarisations. The film is free-standing and has that mean ε, and the sunlight is AM1.5G. The sphere is far smaller than the wavelength, and a value for a range is a mean over photon energy.", "These are the figures of the magnetic order that is given, and can change much with that order. The plasma energy and colour can be far off if the moments are false. Correlation, which makes the electrons of a narrow f band heavier, is left out, so the real plasma energies are probably lower. r²SCAN+U misplaces the f levels of Pu, so the transitions from or to them are unreliable.", "The remaining notes are on the crystal's structure and ground state.", "The ground state's moments on plutonium are the spins alone, without the orbital moments that spin–orbit coupling brings. The real moments on plutonium, and their order, may be quite different, and in many such metals they vanish.", "An order of f orbitals can distort a crystal far more here than it really does.", "r²SCAN+U can choose the wrong magnetic order, or give one to a crystal that really has none."], "caution": "Some of these results are doubtful; see the notes after them.", "structure": {"origin_choice": 2, "cell": {"a": 9.782}, "sites": [["Lu", "8a", 0.125, 0.125, 0.125], ["Pu", "16d", 0.5, 0.5, 0.5], ["O", "32e", 0.2495, 0.2495, 0.2495]], "relaxed_in": "r²SCAN+U (U = 1 eV on Pu)", "starting_structure": "a calculated one from the Open Quantum Materials Database"}, "values": {"unscreened_plasma_energy_of_free_electrons_eV": null, "lowest_plasmon_eV": null, "interband_onset_eV": 0.54, "reflectance_percent": {"450 nm": 13, "550 nm": 18, "633 nm": 18, "650 nm": 20}, "permittivity_at_633_nm": {"ε1": 3.5, "ε2": 3.5}, "interband_ε2": {"0.5 eV": 0.8, "0.75 eV": 2.4, "1 eV": 6.0, "1.25 eV": 5.8, "1.5 eV": 4.4, "2 eV": 3.3, "3 eV": 1.8, "5 eV": 1.7}, "colour_CIELAB": {"L*": 48, "a*": -2, "b*": 9, "C*": 9}, "sunlight_absorbed_by_an_opaque_piece_percent": 78, "daylight_through_a_10_nm_film_percent": 71, "width_of_hyperbolic_range_eV": null, "absorption_of_a_small_sphere_in_water_um2_per_um3": {"400 to 700 nm": 12, "700 to 1350 nm": 6.8}, "mean_interband_ε2_from_800_to_2500_nm": 4.4}, "ground_state": {"method": "r²SCAN+U", "program": "dft", "energy_above_hull_meV_per_atom": 204, "magnetic_order": "ferromagnetic"}, "notes_on_the_results": {"notes": ["In this method it is a semimetal, whose few free carriers depend on how the Fermi level is smeared. Their plasma energy comes out about 0.3 eV, which is too rough to count as a value, and the plasmon gets none either.", "Up to 8 eV, the mean ε₂ of the transitions between bands has a local peak of 7.7 at 1.1 eV. It first reaches 1 at 0.54 eV.", "Between 0.5 and 5 eV, a small sphere of it in water absorbs with its most prominent peak at 2.44 eV, where its cross-section for each volume is 14 μm² per μm³ and ε is 3.0 + 3.2i for the polarisation that absorbs most. The sphere's plasmon needs ε₁ near −3.5 and a small ε₂.", "The order of its spins splits polarisations that the structure makes alike, so its contrast between polarisations and any hyperbolic range may owe something to that order, and aren't given as values.", "The remaining notes are on the crystal's structure and ground state.", "The lowest calculated mixture of competing phases rests on the fitted energy of Pu, with which that metal's compounds can be off by 1 eV for each of its atoms. Alloys and other metal-rich compounds of Pu are left out in r²SCAN+U, and one of them might lower the mixture.", "An order of the f orbitals strains the crystal by up to 1.3% and shifts atoms by up to 0.03 Å, which is averaged out in the structure that is given.", "The crystal comes out as a metal with its U, which suits insulators: a U favours moments, and an order of charges or orbitals that would open a gap can be missed.", "Spin–orbit coupling takes the ground state's density of states at the Fermi level from 0.05 to 0.09 per eV per atom."]}, "run_times": {"this_property": ["r²SCAN+U single point with independent-particle optics (14 atoms, 384 k-points, 128 empty bands, k·p interpolation between the k-points, spin-polarised): 1.8 h on 16 vCPUs (Intel Xeon)."]}}